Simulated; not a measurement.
{"formula": "Ta3P", "space_group": "P4_2/n", "property": "electric field gradients and quadrupole couplings", "method": {"name": "r²SCAN", "program": "dft", "known_error": "In our tests on 74 crystals, 83 quadrupole couplings of various elements lay typically 10% from the measured ones, and within 25% four times in five, though small ones can be far off."}, "notes": ["The gradients are for atoms at rest. Vzz is the tensor's principal value of largest size. A coupling is the size of eQVzz/h, for the isotope's tabulated quadrupole moment Q (Stone, IAEA, INDC(NDS)-0833, 2021). A site's number counts its element's sites in the structure's order.", "Spin–orbit coupling is left out, which can move the gradients at and beside Ta. In our tests it moved some heavy elements' by next to nothing, and Bi's in Bi₂Se₃ by over half."], "caution": "Some of these results are doubtful; see the notes after them.", "structure": {"origin_choice": 2, "cell": {"a": 10.165, "c": 5.027}, "sites": [["Ta", "8g", 0.0442, 0.5536, 0.2459], ["Ta", "8g", 0.1045, 0.2452, 0.0063], ["Ta", "8g", 0.1552, 0.6596, 0.7405], ["P", "8g", 0.0425, 0.2397, 0.5083]], "relaxed_in": "r²SCAN", "starting_structure": "a measured one from the Crystallography Open Database"}, "values": {"sites": {"Ta1": {"Vzz_1e21_V_per_m2": -24.0, "asymmetry": 0.39, "Vzz_axis": "at 75° to its shortest bond (to P)", "isotope": "181Ta", "quadrupole_coupling_size_MHz": 1837, "highest_NQR_line_MHz": 388}, "Ta2": {"Vzz_1e21_V_per_m2": -22.2, "asymmetry": 0.66, "Vzz_axis": "at 54° to its shortest bond (to P)", "isotope": "181Ta", "quadrupole_coupling_size_MHz": 1700, "highest_NQR_line_MHz": 347}, "Ta3": {"Vzz_1e21_V_per_m2": 13.4, "asymmetry": 0.21, "Vzz_axis": "at 28° to its shortest bond (to P)", "isotope": "181Ta", "quadrupole_coupling_size_MHz": 1025, "highest_NQR_line_MHz": 219}, "P": {"Vzz_1e21_V_per_m2": 2.52, "asymmetry": 0.31}}}, "ground_state": {"method": "r²SCAN", "program": "dft", "energy_above_hull_meV_per_atom": 0, "magnetic_order": "none"}, "notes_on_the_results": {"notes": ["By Löwdin's projections, Ta1's d orbitals hold 4.14 electrons, and dxy + dx²−y² − (dxz + dyz)/2 − dz² is −0.13, with z along the axis of Vzz; Ta2's d orbitals hold 4.24 electrons, and dxy + dx²−y² − (dxz + dyz)/2 − dz² is −0.15, with z along the axis of Vzz; Ta3's d orbitals hold 4.12 electrons, and dxy + dx²−y² − (dxz + dyz)/2 − dz² is +0.09, with z along the axis of Vzz. These counts move charge from anions to cations, so they compare only between sites with like neighbours, and to about 0.03 electron. A positive imbalance makes Vzz more positive, but uneven p orbitals, which aren't counted, often outweigh it.", "At P, a coarser mesh of k-points may change the gradient by up to a quarter, or by 0.04 × 10²¹ V/m² where it is small."]}, "run_times": {"this_property": ["r²SCAN single point with electric field gradients, 2 runs (32 atoms): 16 s (108 k-points) and 33 s (192 k-points) on 16 vCPUs.", "r²SCAN single point (32 atoms, 180 k-points): 39 s on 16 vCPUs (AMD EPYC).", "Together these used 23 vCPU-minutes."]}}